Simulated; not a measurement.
{"formula": "V2AlB6", "space_group": "P6/mmm", "property": "orbital make-up of the electronic states", "method": {"name": "r²SCAN, with Löwdin's projections of the states", "program": "our DFT code", "known_error": "In our tests on 61 crystals, our DFT code and VASP agreed within 0.05 eV on a centre and 1 point on a share nine times in ten, but another choice of orbitals often changes a share by 10 to 60% of itself, and typically moves a centre by 0.1 eV, or by 0.3 for an early metal's d and 0.7 for a metal's p."}, "notes": ["Our DFT code projects the states on free atoms' orbitals, made orthogonal by Löwdin's method, and our own script averages over energy, so counts and shares are approximate.", "A shell's centre is the mean energy of the middle 80% of its filled states, over all its element's atoms, and its marks are the means around their 10% and 90% points. Its count includes its share of the bonds, so a formally empty shell has one too.", "Energies are from the Fermi level, and states are counted down to −17 eV. A shell may have gaps between its marks, so its centre is a mean and needn't be a level. Weight in a distant band can pull a mark far out, and the centre too.", "Densities of states are of both spins, and are converged to about 5%, except beside narrow peaks and in dips. Those at the Fermi level are averaged over about 0.1 eV, so beside a steep edge they take in its tail.", "The rest of the states lies in shells that aren't named, such as most elements' outer s, or in no orbital, as between the atoms. Most metals' empty p shells aren't projected on, so their neighbours' counts and shares take in part of that weight."], "caution": "The crystal's structure or ground state is in some doubt; see the notes after the results.", "structure": {"cell": {"a": 5.157, "c": 3.127}, "sites": [["V", "2c", "1/3", "2/3", 0], ["Al", "1a", 0, 0, 0], ["B", "6k", 0.333, 0, 0.5]], "relaxed_in": "r²SCAN", "starting_structure": "a calculated one from the Alexandria database"}, "values": {"filled_shells": {"V 3d": {"electrons_per_atom": 3.9, "centre_eV": -3.12, "lower_mark_eV": -7.8, "upper_mark_eV": -0.5}, "Al 3p": {"electrons_per_atom": 1.4, "centre_eV": -9.07, "lower_mark_eV": -14.1, "upper_mark_eV": -4.3}, "B 2p": {"electrons_per_atom": 2.7, "centre_eV": -6.15, "lower_mark_eV": -11.2, "upper_mark_eV": -2.6}}, "states_at_the_fermi_level_per_eV_per_atom": 0.24, "mean_states_per_eV_per_atom_in_ranges_from_the_fermi_level": {"−1.5 to 0 eV": 0.21, "−0.3 to 0 eV": 0.23, "0 to 0.3 eV": 0.25, "0 to 1.5 eV": 0.44}, "shares_at_the_fermi_level_percent": {"V 3d": 79, "B 2p": 18, "the rest": 3}, "states_at_the_fermi_level_per_eV_per_atom_of_its_element": {"V 3d": 0.83, "Al 3p": 0.008, "B 2p": 0.064}}, "ground_state": {"method": "r²SCAN", "program": "our DFT code", "energy_above_hull_meV_per_atom": 27, "magnetic_order": "antiferromagnetic"}, "notes_on_the_results": {"notes": ["Within 1.5 eV of the Fermi level the density of states, per eV and atom and averaged over about 0.1 eV, is highest (0.74) at +1.40 eV. Within 1.5 eV of the Fermi level it is lowest (0.17) at −0.75 eV.", "The remaining notes are on the crystal's structure and ground state.", "Only some starts reach its moments, and DFT often gives such a metal moments that the real one lacks, so this one's may not be real."]}, "run_times": {"this_property": ["Our DFT code, r²SCAN single point with density of states (18 atoms, 384 k-points, 2,475-point k-mesh for the density of states, spin-polarised): 22 s on 16 vCPUs (AMD EPYC)."]}}